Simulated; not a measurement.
{"formula": "Cd4SeS3", "space_group": "R3m", "property": "surface energy and band edges", "of": {"face": "(1 0 -1 16)", "terminations": ["Cd4SeS3, with Cd4SeS3 at 2.09 Å beneath it as cut", "Cd4SeS3, with Cd4SeS3 at 2.09 Å beneath it as cut"]}, "method": {"name": "r²SCAN+rVV10 on a slab, with HSE06 for the band edges that are marked so", "program": "dft", "known_error": "In our tests on ten faces, ionisation energies were on average 0.4 eV off in HSE06 and 0.8 in r²SCAN, and up to 1.1 and 1.7 too low (MgO), and seven faces' affinities 0.3 and 0.4 eV off on average, and up to 0.9 and 1.2; the surface energy is untested."}, "notes": ["The cut breaks 6.1 Cd–S (2.53 to 2.55 Å) and 2.0 Cd–Se (2.61 to 2.64 Å) bonds per nm², for the two new faces together.", "The slab's two sides end in the same planes, but their atoms may lie differently, so its energy and stress are their means, and any pair of numbers has one for each.", "The slab is bare and stoichiometric. A learned potential (PET-OMat) chose its cut and starting positions, from which r²SCAN+rVV10 relaxed it, with its middle held. A reconstruction may have been missed.", "The remaining notes are on the crystal's structure and ground state.", "The gap in r²SCAN+rVV10 is typically 20 to 30% too narrow, by our tests."], "caution": "The crystal's structure or ground state is in some doubt; see the notes after the results.", "structure": {"cell": {"a": 4.179, "c": 40.993}, "sites": [["Cd", "3a", 0, 0, 0], ["Cd", "3a", 0, 0, 0.2447], ["Cd", "3a", 0, 0, 0.4964], ["Cd", "3a", 0, 0, 0.7481], ["Se", "3a", 0, 0, 0.3091], ["S", "3a", 0, 0, 0.0617], ["S", "3a", 0, 0, 0.5582], ["S", "3a", 0, 0, 0.8099]], "relaxed_in": "r²SCAN+rVV10", "starting_structure": "a calculated one from the Alexandria database", "slab": {"atoms": 64, "thickness_A": 16.7, "surface_cell": {"a": 4.18, "b": 23.65, "gamma": 90.0}}}, "values": {"mean_surface_energy_J_per_m2": 0.55, "ionisation_energy_eV": [6.0, 6.01], "electron_affinity_eV": [4.84, 4.85], "ionisation_energy_hse06_eV": [6.29, 6.31], "electron_affinity_hse06_eV": [4.58, 4.59], "mean_tensile_surface_stress_averaged_over_directions_N_per_m": 0.2, "outer_atoms_move_out_from_slab_middle_A": [{"Cd": -0.46, "S": 0.11, "Se": 0.35}, {"Cd": {"least": -0.59, "greatest": -0.37}, "S": 0.13, "Se": 0.26}]}, "ground_state": {"method": "r²SCAN+rVV10", "program": "dft", "energy_above_hull_meV_per_atom": 7, "magnetic_order": "none"}, "notes_on_the_results": {"notes": ["The remaining notes are on the crystal's structure and ground state.", "Another structure of this formula, one from Alexandria in space group Pmn2_1, lies 5 meV per atom below the crystal."]}, "run_times": {"this_property": ["The learned potential PET-OMat, first guess at the structure, which DFT may not use (8 atoms): 16 s on 4 vCPUs (AMD EPYC).", "The learned potential PET-OMat, screening and relaxations of candidate slabs, 4 runs (at most 128 atoms): from 29 s (1 face) to 6.3 min (13 faces) on 16 vCPUs, summing to 9.9 min.", "r²SCAN+rVV10 relaxation in a fixed cell, 4 runs (cell with vacuum, 4 steps): from 51 s (40 atoms, 4 k-points) to 2.1 min (64 atoms, 6 k-points) on 16 vCPUs (AMD EPYC), summing to 5.1 min.", "r²SCAN+rVV10 single point, 16 runs: from 20 s (40 atoms, 3 k-points, cell with vacuum) to 4.9 min (64 atoms, 32 k-points, cell with vacuum) on 16 vCPUs (AMD EPYC), summing to 25 min.", "r²SCAN+rVV10 single point, 5 runs: from 17 s (8 atoms, 72 k-points) to 48 s (40 atoms, 2 k-points, cell with vacuum) on 4 vCPUs (AMD EPYC), summing to 2.2 min.", "r²SCAN+rVV10 single point with band energies, 2 runs (64 atoms, cell with vacuum): 2.7 min (6 k-points, bands at 17 k-points) and 3.0 min (5 k-points, bands at 15 k-points) on 16 vCPUs (AMD EPYC).", "r²SCAN+rVV10 single point with band energies, 2 runs (8 atoms, bands at 1 k-point): 9 s (49 k-points) and 10 s (100 k-points) on 4 vCPUs (AMD EPYC).", "HSE06 single point (8 atoms, 100 k-points): 23 s on 16 vCPUs (AMD EPYC).", "HSE06 single point, 2 runs (40 atoms, cell with vacuum): 6.3 min (2 k-points) and 17 min (3 k-points) on 16 vCPUs (AMD EPYC).", "Together these used 19 vCPU-hours.", "These runs were for 6 cuts of its faces together."]}}